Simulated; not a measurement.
{"formula": "VRu2Zn", "space_group": "Cmcm", "property": "relaxed structure and formation energy", "method": {"name": "r²SCAN", "program": "dft", "known_error": "On alloys and other crystals with few anions or none in our tests, it missed measured formation enthalpies by 0.05 eV per atom and volumes by 1.5% on average. Its competing phases and elements may have used any of our builds. Put on one zero, their energies agreed within 0.13 meV per atom in nine of ten, but about one magnetic run in fifty ended in another state."}, "notes": ["A learned potential took the relaxation's first steps, and DFT finished it. No distortion of lower symmetry was looked for, except any that an order of spins or orbitals brings, so the crystal may be unstable against one.", "The hull is built from a list of measured and predicted phases of these elements, in the same method. Most of those were relaxed by a learned potential and then loosely by DFT, which in a few left the potential's cell as it was.", "In our tests the cohesive energies of 22 transition metals missed by 0.4 eV per atom on average, and a compound carries its elements' errors in proportion.", "The states at the Fermi level are averaged over about 0.1 eV.", "The formation energy is relative to bcc V, hcp Ru and hcp Zn."], "structure": {"cell": {"a": 5.993, "b": 8.409, "c": 4.201}, "sites": [["V", "4c", 0, 0.1386, 0.25], ["Ru", "8g", 0.2421, 0.8795, 0.25], ["Zn", "4c", 0, 0.6258, 0.25]], "relaxed_in": "r²SCAN", "before_relaxation": {"source": "a calculated one from the Alexandria database", "space_group": "Cmcm", "cell": {"a": 6.059, "b": 8.472, "c": 4.242}, "sites": [["V", "4c", 0, 0.1393, 0.25], ["Ru", "8g", 0.2416, 0.8798, 0.25], ["Zn", "4c", 0, 0.626, 0.25]]}}, "values": {"formation_energy_eV_per_atom": -0.278, "energy_above_hull_meV_per_atom": 29, "cohesive_energy_eV_per_atom": 4.96, "band_gap_eV": 0.0, "states_at_fermi_level_per_eV_per_atom": 0.69, "unenhanced_sommerfeld_coefficient_mJ_per_K2_per_mol_of_atoms": 1.62, "density_g_per_cm3": 9.99, "volume_Å3_per_atom": 13.23, "magnetic_order": "none", "dimensions_of_bonding": 3, "is_polar": false, "nearest_neighbours_Å": {"V–Ru": 2.55, "Ru–Zn": 2.58}, "neighbours": {"V": "8 Ru (2 at 2.55, 4 at 2.56 and 2 at 2.62 Å), 4 Zn (2 at 2.89 and 2 at 3.00 Å) and 2 V at 3.14 Å", "Ru": "4 V (1 at 2.55, 2 at 2.56 and 1 at 2.62 Å), 4 Zn (2 at 2.58 and 2 at 2.61 Å) and 6 Ru at 2.90 to 3.09 Å", "Zn": "8 Ru (4 at 2.58 and 4 at 2.61 Å), 4 V (2 at 2.89 and 2 at 3.00 Å) and 2 Zn at 2.98 Å"}, "lowest_mixture_of_other_formulas": [{"formula": "V2Ru3Zn", "space_group": "P4/mmm", "share_of_atoms": 0.75, "formation_energy_eV_per_atom": -0.37, "structure_is_from": "OQMD"}, {"formula": "RuZn3", "space_group": "I4/mmm", "share_of_atoms": 0.167, "formation_energy_eV_per_atom": -0.175, "structure_is_from": "the Materials Project"}, {"formula": "Ru", "share_of_atoms": 0.083}], "energy_above_that_mixture_meV_per_atom": 29}, "notes_on_the_results": {"notes": ["Another structure of this formula, one from the Materials Project in space group Fm-3m, lies 9 meV per atom below the crystal. That structure has a formation energy of −0.287 eV per atom and 13.2 Å³ per atom, and is listed with 4 atoms in its primitive cell. On its own mesh of k-points, that structure's gap is zero in r²SCAN.", "No lower state came from starting with parallel or opposed spins."]}, "run_times": {"relaxation_and_ground_state": ["The learned potential PET-OMat, first guess at the structure, which DFT may not use (8 atoms): 6 s on 4 vCPUs (AMD EPYC).", "r²SCAN single point, 9 runs (8 atoms): from 5 s (288 k-points, light settings) to 27 s (288 k-points, spin-polarised, light settings) on 4 vCPUs, summing to 2.8 min.", "r²SCAN single point, 2 runs (16 atoms, 144 k-points, spin-polarised, light settings): 7 to 14 s each on 16 vCPUs.", "r²SCAN relaxation (8 atoms, 441 k-points, 6 steps): 15 s on 16 vCPUs (Intel Xeon).", "r²SCAN single point with band energies (8 atoms, 420 k-points, bands at 346 k-points): 28 s on 16 vCPUs (Intel Xeon).", "Together these used 29 vCPU-minutes."]}}